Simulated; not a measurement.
{"reaction": "BCl3 + H2O → BCl2(OH) + HCl", "what": "Exchange of Cl in boron trichloride with H2O, in the gas", "ligands": {"OH": "hydroxo"}, "about": "Each species is calculated as one uncharged molecule in vacuum, in its lowest form found, whatever its form in a real solid, liquid or vapour. Molecules are chosen to fill series, and some have never been made.", "series": ["Exchange of Cl in MCl3 with H2O, in the gas", "Exchange of X in BX3 with H2O, in the gas", "Exchange of Cl in BCl3 with a co-reactant, in the gas"], "method": {"program": "The DFT code, in Gaussian basis sets, with all electrons and scalar relativity (X2C).", "structures": "Shapes, conformers and spins were searched with the learned potential OrbMol-v2. The lowest few of each spin were then relaxed in PBE0-D3(BJ), which also gave the harmonic vibrations. That used x2c-TZVPPall on C and H, and the energies' basis on other atoms.", "energies": "Single points on those structures, each with a search for lower electronic states, in x2c-TZVPPall (quadruple zeta from K on) with added diffuse functions, and with no counterpoise correction. Open shells are unrestricted, and so is a singlet where that lowers it. Each species has the spin that is lowest in ωB97M-V, which is the main method. ωB97M(2) is a double hybrid.", "CCSD(T)": "On restricted Hartree–Fock orbitals, in x2c-TZVPPall, plus MP2's change on going to x2c-QZVPPall with added diffuse functions. Hf to Hg instead have cc-pwCVTZ-PP and cc-pwCVQZ-PP, with core potentials. The valence is correlated, with any shells just under it, and the rest is frozen. It isn't extrapolated to a complete basis.", "thermal_terms": "An ideal gas at 1 bar, of rigid rotors with PBE0-D3(BJ)'s unscaled harmonic vibrations. The entropy of modes under about 100 cm⁻¹ is damped by Grimme's formula. Only one conformer counts, so entropies and free energies of floppy molecules are rough. All the methods share these terms, and the spin–orbit shift.", "charges_and_bond_orders": "Intrinsic charges and spin populations come from the DFT code's own form of intrinsic atomic orbitals, and bond orders are Wiberg–Mayer indices in similar orbitals.", "spin_orbit_coupling": "Only degenerate radicals' first-order lowering is counted, from their PBE0 orbitals, or for a free atom from the DFT code's built-in PBE atom."}, "check_against_measurements": "On 30 measured exchange enthalpies (nearly all the mean, per ligand, of replacing all of a centre's halides, methyls or hydrides with HF or water), ωB97M-V is off by a mean of 5 kJ/mol (11%), and passes the marks that were set beforehand. Its changes between like molecules are 19% off, and 58 of the 58 clear ones have the right sign. The other methods' mean errors are PBE0-D3(BJ) 15% on 32, r²SCAN-D4 10% on 32, ωB97M(2) 9.7%, CCSD(T) 7.6%. Cases that the two ωB97M functionals were probably fitted to don't count for those.", "check_of_the_search": "Of 139 random reactions that were searched again, with 2.5 times the effort and other random starts, 0 of 263 species and 2 of 32 saddles came out over 4 kJ/mol lower. The largest fall in a barrier was 41 kJ/mol (13%). The reaction enthalpies moved by a mean of 0.1 kJ/mol (0.04%). That leaves out 1 whose repeat hadn't ended.", "products_less_reactants": {"enthalpy_at_298_K_kJ_per_mol": {"ωB97M-V": -58.1, "PBE0-D3(BJ)": -53.4, "r²SCAN-D4": -56.5, "ωB97M(2)": -57.1, "CCSD(T)": -56.9}, "agreement": "The 5 values agree on its sign. They span 5 kJ/mol, or 8% of ωB97M-V's.", "its_parts_kJ_per_mol": {"ωB97M-V electronic energy": -54.7, "spin–orbit shift": 0.0, "PBE0-D3(BJ) zero-point energy": -2.0, "heating to 298 K": -1.4}, "PBE0-D3(BJ)_entropy_at_298_K_J_per_mol_K": 4, "ωB97M-V_Gibbs_energy_at_1_bar_kJ_per_mol": {"298 K": -59, "500 K": -60, "700 K": -61}, "D3(BJ)_dispersion's_part_of_PBE0's_value_kJ_per_mol": 1.7}, "barrier": {"path": "One step, in the reactant's spin, in which one molecule of the co-reactant binds to the centre, and passes a hydrogen to the leaving ligand's donor atom. No other mechanism was searched, and one may be faster. Any complex of the two reactants isn't calculated here. Where a Lewis acid meets a base such as NH3 or H2O, the barrier from their complex can be higher by 100 kJ/mol or more.", "search": "It's the lowest found in 16 tries with the learned potential OrbMol-v2, refined in PBE0-D3(BJ). It was followed downhill to both sides in PBE0-D3(BJ) too.", "check_against_measurements": "This kind of step is unchecked, as the check had no such case. A check on 9 measured activation energies (of β-hydride elimination from alkyls of B, Al and Ga, and of the decay of SiH4, Si2H6 and GeH4) missed its marks, as only 5 gave a saddle in PBE0. With ωB97M-V added for such saddles, 9 of the same cases give one, and ωB97M-V is off by a mean of 10 kJ/mol (6.3%), and most on Si2H6, whose saddle lies under its products. Its changes between like molecules are 83% off, and too few are clear for a verdict.", "from_the_separate_reactants_to_the_saddle_without_tunnelling": {"enthalpy_at_298_K_kJ_per_mol": {"ωB97M-V": 37.9, "PBE0-D3(BJ)": 29.7, "r²SCAN-D4": 24.7, "ωB97M(2)": 44.1, "CCSD(T)": 45.7}, "agreement": "The 5 values agree on its sign. They span 21 kJ/mol, or 55% of ωB97M-V's.", "its_parts_kJ_per_mol": {"ωB97M-V electronic energy": 45.8, "spin–orbit shift": 0.0, "PBE0-D3(BJ) zero-point energy": -2.2, "heating to 298 K": -5.7}, "PBE0-D3(BJ)_entropy_at_298_K_J_per_mol_K": -138, "ωB97M-V_Gibbs_energy_at_1_bar_kJ_per_mol": {"298 K": 79, "500 K": 107, "700 K": 135}, "D3(BJ)_dispersion's_part_of_PBE0's_value_kJ_per_mol": -6.9}, "saddle_in_PBE0-D3(BJ)": {"imaginary_wavenumber_cm⁻¹": 1034, "breaking": [{"bond": "O–H", "length_Å": 1.241, "order": 0.36}, {"bond": "B–Cl", "length_Å": 2.249, "order": 0.45}], "forming": [{"bond": "Cl–H", "length_Å": 1.527, "order": 0.49}, {"bond": "B–O", "length_Å": 1.478, "order": 0.79}], "moving_hydrogen's_intrinsic_charge_e": 0.34, "centre's_intrinsic_charge_e": 0.29, "atoms_Å": "B 0.000 0.000 0.000; Cl 0.735 -0.872 -1.349; Cl -0.811 1.950 -0.773; Cl -1.282 -0.747 0.933; O 0.931 0.849 0.773; H 0.330 1.788 0.229; H 1.829 0.776 0.429"}}, "rates": {"method": "Transition-state theory for this one path, with no tunnelling or recrossing, for a free precursor molecule in 100 Pa of the co-reactant. It's capped where the step or its reverse would outrun the collisions of hard spheres 5 Å across. Where the two bind by over about 90 kJ/mol, most of the precursor can be held as their complex, and reacts more slowly than this. It's the forward rate alone, in the high-pressure limit, so a small molecule at a reactor's pressure can be far slower, and a surface far faster. The rates aren't checked against measurements, and an error of 10 kJ/mol changes one 8-fold at 300 °C. The methods share their entropies, whose error can be tenfold too, and isn't in the spread.", "200 °C": {"log10_of_the_rate_per_s": {"ωB97M-V": -1.4, "PBE0-D3(BJ)": -0.5, "r²SCAN-D4": 0.0, "ωB97M(2)": -2.1, "CCSD(T)": -2.3}, "spread_across_methods_in_powers_of_ten": 2.3, "in_ωB97M-V": {"set_by": "the saddle", "ΔH_kJ_per_mol": 38, "log10_of_the_prefactor_of_exp(−ΔH/RT)_per_s": 2.7}}, "300 °C": {"log10_of_the_rate_per_s": {"ωB97M-V": -0.6, "PBE0-D3(BJ)": 0.1, "r²SCAN-D4": 0.6, "ωB97M(2)": -1.2, "CCSD(T)": -1.3}, "spread_across_methods_in_powers_of_ten": 1.9, "in_ωB97M-V": {"set_by": "the saddle", "ΔH_kJ_per_mol": 38, "log10_of_the_prefactor_of_exp(−ΔH/RT)_per_s": 2.9}}, "400 °C": {"log10_of_the_rate_per_s": {"ωB97M-V": 0.0, "PBE0-D3(BJ)": 0.6, "r²SCAN-D4": 1.0, "ωB97M(2)": -0.5, "CCSD(T)": -0.6}, "spread_across_methods_in_powers_of_ten": 1.6, "in_ωB97M-V": {"set_by": "the saddle", "ΔH_kJ_per_mol": 39, "log10_of_the_prefactor_of_exp(−ΔH/RT)_per_s": 3.0}}}, "species": [{"species": "BCl3", "name": "boron trichloride", "formula": "BCl3", "spin": "singlet", "starts_relaxed": {"by the learned potential": 16, "by DFT, until clearly higher": 3}, "in_PBE0-D3(BJ)": {"bonds_to_the_centre": [{"ligand": "Cl", "count": 3, "distances_Å": {"B–Cl": 1.737}, "bond_order": 1.21, "relaxed_force_constant_N_per_m": 364, "ligand's_intrinsic_charge_e": -0.05}], "angles_degrees": {"Cl–B–Cl": [120]}, "centre's_charge_e": {"intrinsic": 0.14, "Bader": 2.07}, "dipole_moment_D": 0.0, "highest_filled_level_eV": -9.11, "orbital_gap_eV": 7.33, "zero_point_energy_kJ_per_mol": 20.2, "entropy_at_298_K_J_per_mol_K": 290, "strongest_harmonic_infrared_bands_[cm⁻¹,km/mol]": [[252, 1], [456, 4], [973, 698]], "atoms_Å": "B 0.000 0.000 0.000; Cl 0.455 -1.062 -1.298; Cl -0.005 1.720 -0.246; Cl -0.449 -0.658 1.544"}}, {"species": "H2O", "name": "water", "formula": "H2O", "smiles": "O", "spin": "singlet"}, {"species": "BCl2(OH)", "name": "dichloro(hydroxy)borane", "formula": "HBCl2O", "spin": "singlet", "starts_relaxed": {"by the learned potential": 24, "by DFT, until clearly higher": 3}, "in_PBE0-D3(BJ)": {"bonds_to_the_centre": [{"ligand": "Cl", "count": 1, "distances_Å": {"B–Cl": 1.745}, "bond_order": 1.16, "relaxed_force_constant_N_per_m": 361, "ligand's_intrinsic_charge_e": -0.09}, {"ligand": "Cl", "count": 1, "distances_Å": {"B–Cl": 1.761}, "bond_order": 1.14, "relaxed_force_constant_N_per_m": 332, "ligand's_intrinsic_charge_e": -0.12}, {"ligand": "OH", "count": 1, "distances_Å": {"B–O": 1.341}, "bond_order": 1.2, "relaxed_force_constant_N_per_m": 681, "ligand's_intrinsic_charge_e": -0.16}], "angles_degrees": {"Cl–B–Cl": [120], "Cl–B–O": [119, 121]}, "centre's_charge_e": {"intrinsic": 0.37, "Bader": 2.19}, "dipole_moment_D": 1.74, "highest_filled_level_eV": -9.11, "orbital_gap_eV": 8.61, "zero_point_energy_kJ_per_mol": 57.0, "entropy_at_298_K_J_per_mol_K": 296, "strongest_harmonic_infrared_bands_[cm⁻¹,km/mol]": [[583, 114], [866, 240], [1131, 384], [1378, 293], [3886, 105]], "atoms_Å": "B 0.000 0.000 0.000; Cl 0.398 -1.693 -0.143; Cl -0.412 0.927 -1.440; O 0.016 0.567 1.215; H -0.214 1.499 1.204"}}, {"species": "HCl", "name": "hydrogen chloride", "formula": "HCl", "smiles": "Cl", "spin": "singlet"}], "run_times": ["search over shapes, conformers and spins, with the learned potential OrbMol-v2, 4 runs (2 to 5 atoms): 9 to 16 s each on 4 vCPUs (AMD EPYC).", "PBE0-D3(BJ) relaxations and vibrations, in the DFT code, 4 runs (2 to 5 atoms): 4 to 49 s each on 4 vCPUs (AMD EPYC).", "single points in four functionals, with PBE0's charges and bond orders, in the DFT code, 5 runs (2 to 7 atoms): 8 to 35 s each on 4 vCPUs (AMD EPYC).", "CCSD(T) in a triple-zeta basis, and MP2 in a quadruple-zeta one, in the DFT code, 3 runs (4 to 7 atoms): 7 to 16 s each on 8 vCPUs (AMD EPYC).", "CCSD(T) in a triple-zeta basis, and MP2 in a quadruple-zeta one, in the DFT code, 2 runs (2 to 3 atoms): 3 s each on 4 vCPUs (AMD EPYC).", "search for the saddle point, with the learned potential OrbMol-v2 (7 atoms): 56 s on 4 vCPUs (AMD EPYC).", "PBE0-D3(BJ) saddle search and vibrations, in the DFT code (7 atoms): 184 s on 4 vCPUs (AMD EPYC)."]}